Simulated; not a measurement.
{"formula": "Sc2Mg6Zr", "space_group": "P6/mmm", "property": "plasma frequency and Fermi velocity", "method": {"name": "r²SCAN", "program": "The DFT code and BoltzTraP2 26.3.1", "known_error": "In our tests on 28 metals, its plasma frequencies missed the measured ones by 13% in the median and were mostly too high, most of all in the magnets Fe and FeSn, at 1.7 and 2.6 times the measured."}, "notes": ["BoltzTraP2 interpolated the bands from 567 irreducible k-points. The sums over the Fermi surface are at 300 K, without spin–orbit coupling. The plasma frequency is Drude's, unscreened. All electrons are taken to have one mean free path λ, which isn't calculated. Correlations that make electrons heavier are left out."], "values": {"plasma_frequency_eV": 4.21, "rms_fermi_velocity_1e5_m_per_s": 4.28, "resistivity_times_mean_free_path_1e-16_ohm_m2": 12.9, "lowest_plasma_frequency_eV": 3.36, "highest_plasma_frequency_eV": 5.52, "resistivity_times_mean_free_path_along_best_axis_1e-16_ohm_m2": 7.26, "resistivity_times_mean_free_path_along_worst_axis_1e-16_ohm_m2": 21.1}, "structure": {"cell": {"a": 8.715, "c": 3.138}, "sites": [["Sc", "2c", "1/3", "2/3", 0], ["Mg", "6k", 0.3323, 0, 0.5], ["Zr", "1a", 0, 0, 0]], "relaxed_in": "r²SCAN", "starting_structure": "a calculated one from the Alexandria database"}, "ground_state": {"method": "r²SCAN", "program": "dft", "energy_above_hull_meV_per_atom": 62, "magnetic_order": "none"}, "notes_on_the_results": {"notes": ["The plasma frequency is 3.36 eV in the ab plane and 5.52 along c, with a root mean square of 4.21. On their own k-mesh, these sums have 0.85 states per eV and atom at the Fermi level.", "The resistivity times λ is 21.1 × 10⁻¹⁶ Ω m² in the ab plane and 7.26 along c, with a harmonic mean of 12.9."]}, "run_times": {"this_property": ["r²SCAN single point with band energies (9 atoms, 325 k-points, bands at 48 k-points): 14 s on 4 vCPUs (AMD EPYC).", "r²SCAN single point with band energies, 6 runs (9 atoms, 325 k-points): from 8 s (bands at 110 k-points) to 15 s (bands at 320 k-points) on 16 vCPUs (AMD EPYC), summing to 68 s.", "BoltzTraP2, band interpolation and Boltzmann transport, 4 runs (9 atoms): from 6 s (9 bands, 48 irreducible k-points) to 9 s (10 bands, 567 irreducible k-points) on 4 vCPUs (AMD EPYC), summing to 28 s.", "Together these used 21 vCPU-minutes."]}}